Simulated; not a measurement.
{"formula": "Zn2Ti3O8", "space_group": "C2/m", "property": "surface energy and band edges", "of": {"face": "(1 1 1)", "termination": "O, with O at 0.22 Å and Ti at 0.54 Å beneath it as cut"}, "method": {"name": "r²SCAN on a slab, with HSE06 for the band edges that are marked so", "program": "dft", "known_error": "In our tests on ten faces, ionisation energies were on average 0.4 eV off in HSE06 and 0.8 in r²SCAN, and up to 1.1 and 1.7 too low (MgO), and seven faces' affinities 0.3 and 0.4 eV off on average, and up to 0.9 and 1.2; the surface energy is untested."}, "notes": ["The cut breaks 8.8 Ti–O (1.94 to 2.09 Å) and 4.4 Zn–O (2.02 Å) bonds per nm², for the two new faces together.", "The slab is bare and stoichiometric. A learned potential (PET-OMat) chose its cut and starting positions, from which r²SCAN relaxed it, with its middle held. A reconstruction may have been missed.", "The remaining notes are on the crystal's structure and ground state.", "The gap in r²SCAN is typically 20 to 30% too narrow, by our tests."], "values": {"surface_energy_J_per_m2": 0.74, "ionisation_energy_eV": 7.38, "electron_affinity_eV": 4.66, "ionisation_energy_hse06_eV": 8.12, "electron_affinity_hse06_eV": 4.18, "gap_at_face_eV": 2.72, "tensile_surface_stress_averaged_over_directions_N_per_m": 0.0, "outer_atoms_move_out_from_slab_middle_A": {"O": 0.01}}, "structure": {"cell": {"a": 10.193, "b": 5.997, "c": 5.074, "beta": 111.5}, "sites": [["Zn", "4i", 0.3157, 0, 0.846], ["Ti", "2a", 0, 0, 0], ["Ti", "4h", 0, 0.2661, 0.5], ["O", "4i", 0.1112, 0, 0.7495], ["O", "4i", 0.3898, 0, 0.2744], ["O", "8j", 0.1062, 0.2319, 0.2573]], "relaxed_in": "r²SCAN", "starting_structure": "a calculated one from the Alexandria database", "slab": {"atoms": 78, "thickness_A": 19.0, "surface_cell": {"a": 5.91, "b": 7.86, "gamma": 79.5}}}, "ground_state": {"method": "r²SCAN", "program": "dft", "energy_above_hull_meV_per_atom": 47, "magnetic_order": "none"}, "notes_on_the_results": {"notes": ["The remaining notes are on the crystal's structure and ground state.", "The crystal lies 47 meV per atom above another structure of this formula, one from the Materials Project in space group P4_332."]}, "run_times": {"this_property": ["The learned potential PET-OMat, first guess at the structure, which DFT may not use (13 atoms): 7 s on 4 vCPUs (AMD EPYC).", "The learned potential PET-OMat, screening and relaxations of candidate slabs, 3 runs (at most 128 atoms): from 1.8 min (1 face) to 7.5 min (14 faces) on 16 vCPUs (AMD EPYC), summing to 11 min.", "r²SCAN relaxation in a fixed cell, 6 runs (cell with vacuum): from 14 s (39 atoms, 12 k-points, 5 steps) to 36 s (78 atoms, 9 k-points, 7 steps) on 16 vCPUs (AMD EPYC), summing to 2.5 min.", "r²SCAN single point, 8 runs (cell with vacuum): from 11 s (39 atoms, 9 k-points) to 30 s (78 atoms, 12 k-points) on 16 vCPUs (AMD EPYC), summing to 2.3 min.", "r²SCAN single point, 4 runs: from 11 s (13 atoms, 80 k-points) to 21 s (39 atoms, 9 k-points, cell with vacuum) on 4 vCPUs (AMD EPYC), summing to 57 s.", "r²SCAN single point with band energies, 3 runs (cell with vacuum): from 35 s (52 atoms, 16 k-points, bands at 38 k-points) to 67 s (78 atoms, 12 k-points, bands at 29 k-points) on 16 vCPUs (AMD EPYC), summing to 2.5 min.", "r²SCAN single point with band energies, 2 runs (13 atoms, bands at 1 k-point): 8 s (48 k-points) and 9 s (64 k-points) on 4 vCPUs (AMD EPYC).", "HSE06 single point with band energies (13 atoms, 64 k-points, bands at 1 k-point): 21 s on 16 vCPUs (AMD EPYC).", "HSE06 single point, 3 runs (cell with vacuum): from 34 s (39 atoms, 9 k-points) to 71 s (52 atoms, 6 k-points) on 16 vCPUs, summing to 2.7 min.", "Together these used 5.8 vCPU-hours.", "These runs were for 3 cuts of its faces together."]}}